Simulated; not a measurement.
{"formula": "Sr2LuNbO6", "space_group": "P2_1/c", "property": "Seebeck coefficient against doping and temperature", "of": {"carriers": "holes"}, "method": {"name": "Boltzmann equation at a constant relaxation time, on r²SCAN's bands with spin–orbit coupling", "program": "The DFT code and BoltzTraP2 26.3.1", "known_error": "In our only tests with gaps over 1 eV in r²SCAN, on three oxides and TiCoSb, whose gaps reach 2.2 eV, it fell short of all 14 measured coefficients, typically by a third. Our checks add no k-points between the lines that a note describes, so a value can occasionally be off by several times what they show, above all where many bands cross near an edge, as in a supercell."}, "notes": ["r²SCAN puts lutetium's filled 4f level too high, which may make the holes too heavy. In our tests on 66 wide-gap oxides of Lu, their conductivity mass in r²SCAN was typically 1.5 times that on HSE06's bands, and in 20 it was over twice that.", "Each mass is that of one parabolic band with as many holes and the same conductivity or Seebeck coefficient.", "The values without an axis are for grains of all orientations side by side. In so low a symmetry the axes are the conductivity's principal ones, which are found anew at each doping and temperature.", "While one sign of carrier conducts, the coefficient depends on how the relaxation time changes with energy, and not on its length. The second set of values has scattering in proportion to the density of states, which in doped crystals missed measurements by more, nearly always falling short, and sometimes had the wrong sign.", "Doping only moves the Fermi level in the static crystal's bands, which is crude at 10²¹ per cm³. Phonon drag and polarons are left out, and whether the crystal can be so doped or so heated isn't calculated.", "The remaining notes are on the crystal's structure and ground state.", "In a wide-gap oxide of Ti, V, Nb, Ta, Mo or W, the gap in r²SCAN is typically 0 to 15% below the measured edge of absorption, by our tests."], "caution": "Some of these results are doubtful; see the notes after them.", "values": {"net_doping_per_cm3": [1e+18, 1e+19, 1e+20, 1e+21], "seebeck_coefficient_microvolt_per_K": {"300 K": [720, 523, 332, 165], "600 K": [822, 623, 425, 232], "900 K": [861, 663, 465, 267]}, "seebeck_coefficient_with_scattering_by_density_of_states_microvolt_per_K": {"300 K": [579, 382, 195, 64], "600 K": [725, 527, 330, 148], "900 K": [794, 596, 398, 205]}, "seebeck_coefficient_by_axis_microvolt_per_K": {"best conducting": {"300 K": [714, 517, 326, 162], "600 K": [821, 623, 425, 232], "900 K": [861, 663, 464, 267]}, "second": {"300 K": [730, 532, 338, 166], "600 K": [819, 621, 423, 228], "900 K": [859, 660, 462, 264]}, "third": {"300 K": [717, 520, 330, 169], "600 K": [825, 626, 429, 236], "900 K": [865, 666, 468, 271]}}, "conductivity_over_relaxation_time_1e18_per_ohm_m_s": {"300 K": [0.0074, 0.073, 0.71, 6.1], "600 K": [0.0043, 0.043, 0.43, 3.9], "900 K": [0.0029, 0.029, 0.29, 2.8]}, "conductivity_over_relaxation_time_by_axis_1e18_per_ohm_m_s": {"best conducting": {"300 K": [0.0081, 0.081, 0.78, 6.7], "600 K": [0.0047, 0.046, 0.46, 4.2], "900 K": [0.0031, 0.031, 0.31, 3.0]}, "second": {"300 K": [0.0077, 0.077, 0.76, 6.5], "600 K": [0.0046, 0.046, 0.46, 4.2], "900 K": [0.0031, 0.031, 0.3, 2.9]}, "third": {"300 K": [0.0063, 0.062, 0.6, 5.1], "600 K": [0.0037, 0.037, 0.37, 3.4], "900 K": [0.0026, 0.025, 0.25, 2.4]}}, "fermi_level_below_the_valence_band_top_eV": {"300 K": [-0.14, -0.08, -0.02, 0.06], "600 K": [-0.37, -0.25, -0.13, 0.0], "900 K": [-0.62, -0.44, -0.26, -0.08]}, "conductivity_mass_in_electron_masses": {"300 K": [3.8, 3.8, 4.0, 4.6], "600 K": [6.5, 6.5, 6.6, 7.1], "900 K": [9.6, 9.7, 9.7, 10]}, "seebeck_mass_in_electron_masses": {"300 K": [5.8, 5.8, 6.1, 7.0], "600 K": [6.3, 6.3, 6.3, 6.3], "900 K": [5.8, 5.8, 5.7, 5.6]}, "highest_power_factor_over_relaxation_time_1e10_W_per_m_K2_s": {"300 K": 17, "600 K": 21, "900 K": 20}, "doping_at_that_power_factor_per_cm3": {"300 K": 1e+21, "600 K": 1e+21, "900 K": 1e+21}, "seebeck_coefficient_at_that_power_factor_microvolt_per_K": {"300 K": 165, "600 K": 232, "900 K": 267}, "gap_of_these_bands_eV": 3.44}, "structure": {"cell": {"a": 5.774, "b": 5.826, "c": 10.004, "beta": 125.1}, "sites": [["Sr", "4e", 0.2569, 0.0327, 0.7498], ["Lu", "2a", 0, 0, 0], ["Nb", "2d", 0.5, 0, 0.5], ["O", "4e", 0.1878, 0.0193, 0.2625], ["O", "4e", 0.2648, 0.7023, 0.0383], ["O", "4e", 0.3402, 0.2255, 0.0407]], "relaxed_in": "r²SCAN", "starting_structure": "a calculated one from the Materials Project"}, "ground_state": {"method": "r²SCAN", "program": "dft", "energy_above_hull_meV_per_atom": 0, "magnetic_order": "none"}, "notes_on_the_results": {"notes": ["The bands have a gap of 3.44 eV, against a gap of 3.63 eV without spin–orbit coupling.", "Within 0.3 eV of their top, the valence bands have maxima at Γ (one valley), at the zone-boundary point k = (0, 0, 0.5) (one valley, 0.06 eV lower), at Γ (one valley, 0.07 eV lower), at the zone-boundary point k = (0.5, 0.5, −0.5) (one valley, 0.09 eV lower) and further off at other points. Here k is in the reciprocal axes of the conventional cell. Valleys with a barrier of under 15 meV between them count as one. Where two bands cross, the interpolation can make the crossing look like a valley.", "The sums count the calculated bands' states within 1.2 eV of the band edges, with BoltzTraP2's limit on the Fermi function's argument (fd._FD_XMAX) set to 60. For the second set, our script finds the mean squared velocity at each energy in bins of 0.005 meV, on up to eight randomly shifted k-meshes.", "BoltzTraP2 interpolated the bands from 622 k-points that symmetry leaves distinct, and misses further points near the edges by about 1 meV. The crystal's lattice planes lie up to 8.2 Å apart, so each k-point near a band edge was put on a line of 12 across the zone, at right angles to those planes. As a check, the sums were repeated with lines of half as many, and with a Fourier series that is smoother from one line to the next, each time with other random shifts. That changes the given tables of Seebeck coefficients and conductivities by 2% or less, with a coefficient's size taken as at least 86 μV/K and at most 500.", "The highest power factor is sought among the dopings of 10¹⁷ to 10²¹ per cm³ that give the coefficient the carriers' own sign, and leave the Fermi level within 0.5 eV of the gap. At 300, 600 and 900 K it is still rising at one of those limits.", "The remaining notes are on the crystal's structure and ground state.", "Learned potentials relaxed some other structures of this formula and put them higher, and DFT didn't calculate them, so one may still be lower."]}, "run_times": {"this_property": ["r²SCAN+SOC single point with band energies, 2 runs (20 atoms, 36 k-points): 22 s (bands at 48 k-points) and 65 s (bands at 183 k-points) on 16 vCPUs (AMD EPYC).", "r²SCAN+SOC single point with band energies, 3 runs (20 atoms, 36 k-points): from 60 s (bands at 141 k-points) to 4.1 min (bands at 142 k-points) on 16 vCPUs (Intel Xeon), summing to 8.6 min.", "BoltzTraP2, band interpolation and Boltzmann transport, 3 runs (20 atoms, 26 bands): from 39 s (316 irreducible k-points) to 40 s (622 irreducible k-points) on 4 vCPUs (AMD EPYC), summing to 2.0 min.", "BoltzTraP2, band interpolation and search for valleys (20 atoms, 26 bands, 203 irreducible k-points): 2 s on 4 vCPUs (AMD EPYC).", "Together these used 2.8 vCPU-hours."]}}